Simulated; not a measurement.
{"formula": "YRhZn2", "space_group": "Cmcm", "property": "relaxed structure and formation energy", "method": {"name": "r²SCAN", "program": "dft", "known_error": "On alloys and other crystals with few anions or none in our tests, it missed measured formation enthalpies by 0.05 eV per atom and volumes by 1.5% on average. Its competing phases and elements may have used any of our builds. Put on one zero, their energies agreed within 0.13 meV per atom in nine of ten, but about one magnetic run in fifty ended in another state."}, "notes": ["A learned potential took the relaxation's first steps, and DFT finished it. No distortion of lower symmetry was looked for, except any that an order of spins or orbitals brings, so the crystal may be unstable against one.", "The hull is built from a list of measured and predicted phases of these elements, in the same method. Most of those were relaxed by a learned potential and then loosely by DFT, which in a few left the potential's cell as it was.", "In our tests the cohesive energies of 22 transition metals missed by 0.4 eV per atom on average, and a compound carries its elements' errors in proportion.", "The states at the Fermi level are averaged over about 0.1 eV.", "The formation energy is relative to hcp Y (ferromagnetic in r²SCAN, unlike the real metal; the moments lower that metal by about 40 meV per Y atom), fcc Rh and hcp Zn.", "Our list of phases has no other structure of this formula, so none was compared."], "structure": {"cell": {"a": 4.176, "b": 9.604, "c": 7.095}, "sites": [["Y", "4c", 0, 0.0751, 0.25], ["Rh", "4c", 0, 0.7888, 0.25], ["Zn", "8f", 0, 0.3614, 0.057]], "relaxed_in": "r²SCAN", "before_relaxation": {"source": "a calculated one from the Alexandria database", "space_group": "Cmcm", "cell": {"a": 4.237, "b": 9.714, "c": 7.094}, "sites": [["Y", "4c", 0, 0.077, 0.25], ["Rh", "4c", 0, 0.789, 0.25], ["Zn", "8f", 0, 0.3645, 0.0571]]}}, "values": {"formation_energy_eV_per_atom": -0.589, "energy_above_hull_meV_per_atom": 46, "cohesive_energy_eV_per_atom": 3.72, "band_gap_eV": 0.0, "states_at_fermi_level_per_eV_per_atom": 0.53, "unenhanced_sommerfeld_coefficient_mJ_per_K2_per_mol_of_atoms": 1.25, "density_g_per_cm3": 7.53, "volume_Å3_per_atom": 17.78, "magnetic_order": "none", "dimensions_of_bonding": 3, "is_polar": false, "nearest_neighbours_Å": {"Rh–Zn": 2.59, "Y–Rh": 2.75}, "neighbours": {"Y": "3 Rh (1 at 2.75 and 2 at 2.93 Å) and 10 Zn (2 at 3.07, 4 at 3.08 and 4 at 3.23 Å)", "Rh": "6 Zn (4 at 2.59 and 2 at 2.61 Å) and 3 Y (1 at 2.75 and 2 at 2.93 Å)", "Zn": "3 Rh (2 at 2.59 and 1 at 2.61 Å), 4 Zn (1 at 2.74, 1 at 2.78 and 2 at 3.10 Å) and 5 Y (1 at 3.07, 2 at 3.08 and 2 at 3.23 Å)"}, "shortest_distances_of_other_pairs_Å": {"Y–Y": 3.83}, "lowest_mixture_of_other_formulas": [{"formula": "YRhZn4", "space_group": "F-43m", "share_of_atoms": 0.5, "formation_energy_eV_per_atom": -0.519, "structure_is_from": "Alexandria"}, {"formula": "YRhZn", "space_group": "Pnma", "share_of_atoms": 0.5, "formation_energy_eV_per_atom": -0.753, "structure_is_from": "the Materials Project"}], "energy_above_that_mixture_meV_per_atom": 46}, "notes_on_the_results": {"notes": ["No lower state came from starting with parallel or opposed spins."]}, "run_times": {"relaxation_and_ground_state": ["The learned potential PET-MAD, first guess at the structure, which DFT may not use (8 atoms): 12 s on 4 vCPUs (AMD EPYC).", "r²SCAN single point, 8 runs (8 atoms): from 8 s (300 k-points, light settings) to 22 s (240 k-points, spin-polarised, light settings) on 4 vCPUs (AMD EPYC), summing to 2.0 min.", "r²SCAN single point, 4 runs (16 atoms, spin-polarised, light settings): from 11 s to 19 s (both of those: 120 k-points) on 16 vCPUs (AMD EPYC), summing to 59 s.", "r²SCAN relaxation (8 atoms, 288 k-points, 7 steps): 10 s on 16 vCPUs (AMD EPYC).", "r²SCAN single point with band energies (8 atoms, 288 k-points, bands at 286 k-points): 13 s on 16 vCPUs (AMD EPYC).", "Together these used 31 vCPU-minutes."]}}